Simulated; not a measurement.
{"formula": "CaGeSeO6", "space_group": "P-31c", "property": "lattice thermal conductivity", "of": {"temperature_K": 600}, "method": {"name": "the phonons' Boltzmann equation with three-phonon, four-phonon and isotope scattering, and wave-like tunnelling between branches, on forces from r²SCAN", "program": "The DFT code, phono3py 4.13 and FourPhonon 1.3, with our own scripts for the force constants", "known_error": "In our test of r²SCAN near 300 K on 44 crystals that are bonded in three dimensions, it lay typically 13% above single crystals' measured values and 50% above polycrystals', and one in ten was off by a factor of 2."}, "notes": ["The crystal is taken as perfectly ordered, and any mixing of its elements on one kind of site, as in a solid solution, would usually lower the conductivity, and greatly if their masses differ widely.", "The conductivity is a mean over directions, for the perfect lattice as it is at 0 K, whether or not that survives to this temperature.", "The force constants were fitted to the forces in 78 randomly displaced supercells, with Born charges found by perturbation theory with r²SCAN.", "The strongest bonds set the cubic forces' share, which says little of a loosely held atom.", "The carriers' medians are weighted by the heat that each mode carries, and that of the free path needn't be the product of the other two. These medians follow whichever modes still carry the heat, so more scattering can raise them.", "The carriers' speed along a direction is only its part that way, and the figures that name no direction are of the mean.", "Branches are counted from the lowest at each wavevector.", "The phonons' mesh has 405 wavevectors, and a listed mode's share of the heat is that of all its equivalent wavevectors together. The modes nearest Γ also stand for the longer waves that the mesh misses, so their shares, and those of the lowest frequencies, depend on the mesh.", "Tunnelling between branches is in the conductivity, and is left out of the shares of the heat and of the medians.", "Wavevectors q are in the reciprocal axes of the conventional cell.", "The remaining notes are on the crystal's structure and ground state.", "The gap in r²SCAN is typically 20 to 30% too narrow, by our tests."], "values": {"conductivity_W_per_m_K": 6.3, "conductivity_by_axis_W_per_m_K": {"a": 7.8, "b": 7.8, "c": 3.2}, "isotopically_pure_conductivity_W_per_m_K": 6.3, "conductivity_in_100_nm_grains_W_per_m_K": 5.0, "conductivity_by_axis_within_one_100_nm_grain_W_per_m_K": {"a": 6.2, "b": 6.2, "c": 2.5}, "frequency_below_which_heat_is_carried_in_100_nm_grains_cm-1": {"50%": 110, "90%": 305}, "percent_of_heat_by_the_lowest_three_branches_in_100_nm_grains": 47, "lattice_thermal_diffusivity_mm2_per_s": 1.9, "isochoric_heat_capacity_MJ_per_m3_K": 3.22, "heat_carriers": {"median_free_path_nm": 15, "median_speed_km_per_s": 3.7, "median_lifetime_ps": 4.2, "percent_of_heat_capacity_that_carries_half_the_heat": 1.3}, "heat_carriers_along_the_best_direction": {"median_speed_km_per_s": 3.1, "median_lifetime_ps": 4.1, "percent_of_heat_capacity_that_carries_half_the_heat": 0.77}, "heat_carriers_along_the_worst_direction": {"median_speed_km_per_s": 2.3, "median_lifetime_ps": 5.6, "percent_of_heat_capacity_that_carries_half_the_heat": 0.56}, "frequency_below_which_heat_is_carried_cm-1": {"50%": 97, "90%": 237}, "percent_of_heat_by_frequency_cm-1": {"0 to 50": 13, "50 to 100": 38, "100 to 150": 28, "150 to 200": 7, "200 to 250": 4, "250 to 300": 1, "300 to 350": 2, "350 to 400": 1, "over 400": 5}, "percent_of_heat_by_branch": {"1": 15, "2": 18, "3": 22, "4": 7, "5": 12, "6": 9, "7 to 54": 18}, "modes_that_carry_the_most_heat": [{"branch": 3, "at": "q = (1/9, 0, 0)", "equivalent_wavevectors": 6, "frequency_cm-1": 72, "speed_km_per_s": 8.0, "lifetime_ps": 14, "percent_of_heat": 8.9}, {"branch": 3, "at": "q = (1/9, 0, 1/5)", "equivalent_wavevectors": 12, "frequency_cm-1": 77, "speed_km_per_s": 7.4, "lifetime_ps": 6.2, "percent_of_heat": 5.5}, {"branch": 2, "at": "q = (1/9, 0, 1/5)", "equivalent_wavevectors": 12, "frequency_cm-1": 45, "speed_km_per_s": 4.5, "lifetime_ps": 12, "percent_of_heat": 4.0}, {"branch": 1, "at": "q = (1/9, 0, 1/5)", "equivalent_wavevectors": 12, "frequency_cm-1": 40, "speed_km_per_s": 3.8, "lifetime_ps": 14, "percent_of_heat": 3.2}, {"branch": 2, "at": "q = (1/9, 0, 0)", "equivalent_wavevectors": 6, "frequency_cm-1": 41, "speed_km_per_s": 4.7, "lifetime_ps": 12, "percent_of_heat": 2.5}, {"branch": 5, "at": "q = (1/9, 1/9, 0)", "equivalent_wavevectors": 6, "frequency_cm-1": 122, "speed_km_per_s": 7.6, "lifetime_ps": 5.5, "percent_of_heat": 2.2}, {"branch": 6, "at": "q = (2/9, 0, 1/5)", "equivalent_wavevectors": 12, "frequency_cm-1": 140, "speed_km_per_s": 6.9, "lifetime_ps": 3.6, "percent_of_heat": 2.1}, {"branch": 5, "at": "q = (1/9, 1/9, 1/5)", "equivalent_wavevectors": 6, "frequency_cm-1": 117, "speed_km_per_s": 6.8, "lifetime_ps": 6.7, "percent_of_heat": 2.0}], "heat_capacity_weighted_anharmonic_linewidth_percent_of_frequency": 2.2, "cubic_forces_at_classical_thermal_displacements_percent_of_harmonic": 16, "four_phonon_percent_of_heat_carrying_phonons_scattering": 6, "tunnelling_percent_of_conductivity": 8}, "structure": {"cell": {"a": 4.873, "c": 10.151}, "sites": [["Ca", "2b", 0, 0, 0], ["Ge", "2c", "1/3", "2/3", 0.25], ["Se", "2d", "2/3", "1/3", 0.25], ["O", "12i", 0.0133, 0.3826, 0.6485]], "relaxed_in": "r²SCAN", "starting_structure": "a calculated one from the Alexandria database"}, "ground_state": {"method": "r²SCAN", "program": "dft", "energy_above_hull_meV_per_atom": 83, "magnetic_order": "none"}, "notes_on_the_results": {"notes": ["The conductivity would be 7% higher without four-phonon scattering, and 1% higher in the relaxation-time approximation.", "Our own correction for the longest sound waves, which phono3py's mesh samples poorly, gives 11% of the conductivity.", "The grains' walls are taken to scatter every phonon. The conductivity in grains includes 0.51 W/(m K) of tunnelling, which was calculated again with the walls' scattering added to the modes' widths. The values by axis within one grain include tunnelling.", "Tunnelling isn't calculated again for the mean values without four-phonon scattering and with one isotope of each element, but is held at 0.50 W/(m K).", "By the fitted force constants, the lowest optical mode at Γ is 79 cm⁻¹, moving the atoms mostly perpendicular to c, with 38% of its kinetic energy on O, 32% on Se and 30% on Ge; and the lowest mode of the waves that double the cell, at A, is 53 cm⁻¹, moving the atoms mostly perpendicular to c, with 35% of its kinetic energy on O, 29% on Se and 27% on Ge. A mode can be low because its atoms are heavy, so these shares needn't show which atom is held most loosely.", "A separate calculation of its harmonic spectrum, by frozen waves, found no imaginary mode at its own wavevectors."]}, "run_times": {"this_property": ["Drawing of randomly displaced supercells: 2 s on 4 vCPUs (AMD EPYC).", "r²SCAN single point, 66 runs: from 5 s (72 atoms, 6 k-points) to 25 s (90 atoms, 2×2×2 k-mesh) on 16 vCPUs, summing to 17 min.", "r²SCAN single point, 16 runs (54 atoms): from 17 s (6 k-points) to 39 s (2×2×2 k-mesh) on 4 vCPUs (Intel Xeon), summing to 6.9 min.", "r²SCAN DFPT permittivity and Born charges with their ground state (18 atoms, 75 k-points, further k-points of its own for the field's response): 20 s on 16 vCPUs (Intel Xeon).", "phono3py and FourPhonon, phonon Boltzmann transport with three-phonon scattering and randomly sampled four-phonon processes, after a fit of force constants to given forces (18 atoms, 405 three-phonon q-points): 4.6 min on 16 vCPUs (AMD EPYC).", "Together these used 6.3 vCPU-hours."]}}